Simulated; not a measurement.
{"formula": "PdSn4Se3", "space_group": "Pm", "property": "plasma frequency and Fermi velocity", "method": {"name": "r²SCAN+rVV10", "program": "The DFT code and BoltzTraP2 26.3.1", "known_error": "In our tests on 28 metals, its plasma frequencies missed the measured ones by 13% in the median and were mostly too high, most of all in the magnets Fe and FeSn, at 1.7 and 2.6 times the measured."}, "notes": ["BoltzTraP2 interpolated the bands from 773 irreducible k-points. The sums over the Fermi surface are at 300 K, without spin–orbit coupling. The plasma frequency is Drude's, unscreened. All electrons are taken to have one mean free path λ, which isn't calculated. Correlations that make electrons heavier are left out."], "values": {"plasma_frequency_eV": 3.5, "rms_fermi_velocity_1e5_m_per_s": 7.9, "resistivity_times_mean_free_path_1e-16_ohm_m2": 34.4, "lowest_plasma_frequency_eV": 0.74, "highest_plasma_frequency_eV": 4.27, "resistivity_times_mean_free_path_along_best_axis_1e-16_ohm_m2": 23.1, "resistivity_times_mean_free_path_along_worst_axis_1e-16_ohm_m2": 480}, "structure": {"cell": {"a": 4.124, "b": 4.065, "c": 11.997, "beta": 100.05}, "sites": [["Pd", "1a", 0, 0, 0], ["Sn", "1a", 0.1126, 0, 0.224], ["Sn", "1a", 0.8605, 0, 0.7712], ["Sn", "1b", 0.242, 0.5, 0.4989], ["Sn", "1b", 0.5082, 0.5, 0.0181], ["Se", "1a", 0.7757, 0, 0.5423], ["Se", "1b", 0.3697, 0.5, 0.7349], ["Se", "1b", 0.6257, 0.5, 0.2511]], "relaxed_in": "r²SCAN+rVV10", "starting_structure": "a calculated one from the Open Quantum Materials Database"}, "ground_state": {"method": "r²SCAN+rVV10", "program": "dft", "energy_above_hull_meV_per_atom": 116, "magnetic_order": "none"}, "notes_on_the_results": {"notes": ["The plasma frequency is 4.27 eV along a, 4.25 along b and 0.74 normal to the ab plane, with a root mean square of 3.50. On their own k-mesh, these sums have 0.19 states per eV and atom at the Fermi level.", "The resistivity times λ is 23.1 × 10⁻¹⁶ Ω m² along a, 23.8 along b and 480 normal to the ab plane, with a harmonic mean of 34.4."]}, "run_times": {"this_property": ["r²SCAN+rVV10 single point with band energies, 5 runs (8 atoms, 240 k-points): from 12 s (bands at 112 k-points) to 44 s (bands at 320 k-points) on 16 vCPUs, summing to 2.4 min.", "BoltzTraP2, band interpolation and Boltzmann transport, 3 runs (8 atoms, 4 bands): from 5 s (112 irreducible k-points) to 6 s (773 irreducible k-points) on 4 vCPUs (AMD EPYC), summing to 16 s.", "Together these used 39 vCPU-minutes."]}}